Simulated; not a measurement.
{"material": "amorphous SiO₂/largely crystalline HfO₂ with an oxide layer of 50% Al and 50% Ra", "family": "dipole layers between amorphous silica and largely crystalline hafnia", "design": {"dopant": "Ra", "codopant": "Al", "share": 50}, "added_cations_1e14_per_cm2": {"Al": 3.63, "Ra": 3.63}, "method": "Learned potentials made this structure. NEP89 quenched the two films, and PET-MAD relaxed them, and then, with every mass set to 25 u, melted the middle of the stack at 5000 K, held it at 3200 K for 4.5 ps, cooled it to 1400 K in 9 ps and then to 100 K, and relaxed it. r²SCAN at 500 eV (PAW, Γ point, dipole correction) then relaxed it for up to 12 steps, towards 0.12 eV/Å. Atoms tagged 0 stayed where the potentials put them, and those tagged 2 moved as one body. The undoped stacks' and crystalline oxides' values were calculated beforehand in the DFT code, with the same PAW files. A threshold shift is the vacuum step of a blank, which is the same stack with a layer of HfO₂, less this stack's.", "check_against_measurements": "This method missed its check: for six elements, differences between mean shifts were 0.32 V off, where 0.25 was allowed and predicting no change gives 0.44. That supports a large change's direction, and not its size. The other quantities are unchecked. Measured with Al alone, in other stacks: +40 mV for each 10¹⁴/cm² (Suarez-Segovia et al., IEEE Electron Device Letters), and +0.12 V for 0.56 nm of its oxide (Zheng et al., IEEE Transactions on Electron Devices, 2022). No measured shift was compared for Ra.", "limits": "There is no silicon channel, gate metal or fixed charge, and the layer was put at the interface by hand. The potentials have no explicit long-range electrostatics. PET-MAD's energies favour large dipoles more than r²SCAN's do, so it probably exaggerates differences between layers. The slab's free faces can set its gap. The melt's height is fixed by an assumed volume for each oxide, which the added thickness mostly repeats.", "note": "This is one small glass. Its step scatters from glass to glass by 0.6 to 1.2 V, depending on the layer, so only the mean of many is a prediction. A state's shares are as the DFT code divides it among the atoms, and another division would give other shares.", "zero_of_the_shifts": "The blank only adds HfO₂ to HfO₂, which should shift nothing, yet its vacuum step lies 0.26 ± 0.05 V from that of the stack with no layer, for an unknown cause. So the zero of these shifts is unsure by about that much, and those from the blank were mostly more negative than the measured ones.", "threshold_shift_of_all_cells_V": {"mean": -0.494, "standard_error": 0.077, "cells": 127, "mean_from_the_stack_with_no_layer": -0.227}, "r2SCAN": {"vacuum_step_hafnia_less_silica_eV": -1.538, "slab_gap_eV": 3.93, "highest_filled_state_shares": {"O": 0.95, "Si": 0.04, "Hf": 0.0, "Al": 0.0, "Ra": 0.01}, "lowest_empty_state_shares": {"O": 0.53, "Si": 0.01, "Hf": 0.15, "Al": 0.02, "Ra": 0.28}, "threshold_shift_V": -0.461, "largest_force_left_eV_per_angstrom": 0.106, "dopants": {"Al": {"effective_coordination_number": 3.95, "oxygen_bond_angstrom": 1.767, "share_of_its_oxygens_on_Si": 0.27, "share_of_its_oxygens_on_Hf": 0.53}, "Ra": {"effective_coordination_number": 5.07, "oxygen_bond_angstrom": 2.75, "share_of_its_oxygens_on_Si": 0.12, "share_of_its_oxygens_on_Hf": 0.71}}, "Si_O_Si_bridges": 45, "oxygens_on_one_Si": 6, "O_O_bonds": 0}, "HSE06_on_that_structure": {"vacuum_step_hafnia_less_silica_eV": -1.621, "slab_gap_eV": 4.854}, "structure_from_the_learned_potentials": {"cell_angstrom": [10.5, 10.5, 29.0], "elements": "O O O O Si O O Si O O O Si O O Si O O Si O O O O O O O O O O Si O Si O Si O O Si O Si O O O O Si O Si O O Si O O Si Si Si O O Si O O O O O Si Si O Si Si O Si Si Si O O O O O O O O O O O Hf Hf O Hf Hf O O O O O O O O O O O O O Hf O Hf O Hf O O O Hf O O O O Hf O O O O O Hf O Hf O Hf Hf Hf Hf Hf Hf Hf Hf O O O Hf Hf O O Hf O O O Hf O Hf O O Al Ra O Ra Al Al O Ra O O O O O O Ra Al", "tags": "101111010100111100110011010010011000100010010101010101110000000101001001112111112221212111222121222222121211122211112212112111112122122222221112111111111111111111", "positions_angstrom": [[1.714, 2.135, 9.473], [8.316, 8.392, 5.261], [3.288, 3.194, 11.259], [0.472, 9.973, 12.4], [10.296, 0.443, 11.25], [0.126, 4.673, 11.852], [6.318, 6.711, 5.082], [3.248, 2.214, 10.0], [1.421, 1.264, 5.336], [6.534, 0.931, 9.847], [6.534, 1.057, 5.761], [5.37, 5.598, 5.774], [2.506, 8.439, 11.426], [4.527, 5.095, 9.26], [7.3, 8.058, 11.012], [0.02, 2.018, 11.581], [9.181, 1.003, 5.402], [1.27, 0.757, 8.633], [6.471, 9.401, 11.539], [8.684, 0.311, 11.281], [0.269, 9.429, 5.537], [5.67, 9.144, 5.569], [7.948, 7.382, 12.288], [3.408, 7.403, 9.095], [2.613, 5.385, 7.377], [6.31, 6.945, 10.267], [7.86, 4.992, 7.938], [8.038, 2.604, 7.119], [5.378, 5.677, 10.486], [3.978, 0.631, 5.537], [2.709, 4.539, 5.993], [9.514, 6.149, 9.943], [2.901, 7.116, 10.609], [3.137, 3.019, 6.29], [5.168, 0.045, 7.834], [8.206, 8.943, 8.161], [0.554, 10.431, 9.866], [0.126, 0.5, 5.92], [1.202, 4.577, 5.401], [2.591, 0.856, 7.706], [3.843, 0.651, 10.245], [9.595, 8.329, 7.583], [6.825, 8.054, 5.844], [4.08, 6.248, 11.448], [2.78, 1.459, 6.205], [4.485, 2.478, 8.91], [8.992, 4.563, 5.599], [0.158, 6.111, 11.111], [10.44, 6.802, 5.608], [6.502, 1.493, 12.371], [10.389, 5.257, 6.081], [1.28, 8.575, 12.497], [3.793, 6.082, 8.218], [0.234, 7.335, 12.205], [9.354, 3.626, 9.755], [7.05, 0.406, 11.301], [3.939, 5.173, 5.105], [8.042, 10.459, 7.596], [7.034, 8.044, 7.472], [0.086, 0.824, 7.532], [4.993, 6.322, 7.175], [9.786, 8.22, 5.967], [7.77, 4.099, 6.589], [8.156, 8.687, 9.746], [9.235, 4.966, 8.808], [5.073, 0.955, 9.161], [6.305, 4.276, 5.93], [5.329, 0.082, 6.211], [9.704, 3.411, 11.355], [7.97, 1.132, 6.484], [10.423, 5.112, 7.716], [1.633, 6.15, 10.423], [10.121, 2.254, 17.965], [9.863, 3.479, 20.329], [5.785, 7.017, 23.863], [6.413, 10.246, 16.025], [2.242, 1.83, 18.325], [7.096, 3.489, 19.374], [4.589, 10.329, 20.202], [7.002, 0.006, 19.413], [8.548, 1.766, 22.101], [1.828, 8.763, 23.49], [4.414, 0.014, 22.39], [9.736, 8.429, 18.186], [9.662, 3.516, 22.39], [3.512, 6.931, 18.291], [5.826, 5.26, 21.907], [0.317, 4.604, 15.794], [10.23, 7.002, 20.303], [1.846, 3.484, 20.114], [8.227, 7.012, 23.916], [2.976, 0.013, 23.914], [3.299, 5.264, 22.102], [5.905, 4.416, 11.299], [0.535, 7.016, 23.862], [4.825, 5.245, 18.299], [5.785, 3.513, 23.865], [0.578, 8.762, 21.905], [2.976, 3.513, 23.918], [1.827, 5.263, 23.49], [8.227, 0.013, 23.914], [7.08, 8.762, 23.491], [3.579, 10.192, 16.664], [1.828, 1.761, 23.49], [3.169, 5.835, 13.932], [0.576, 5.264, 21.904], [9.83, 0.061, 20.193], [0.502, 8.906, 19.785], [4.629, 7.08, 20.2], [3.299, 1.765, 22.101], [8.55, 8.763, 22.101], [8.547, 5.264, 22.1], [9.398, 3.811, 17.038], [1.93, 8.375, 13.979], [2.88, 3.291, 14.073], [2.164, 5.497, 18.733], [8.226, 3.515, 23.917], [5.826, 1.755, 21.908], [3.29, 0.14, 18.577], [0.575, 1.755, 21.906], [6.106, 5.183, 19.788], [7.243, 6.998, 19.405], [7.078, 1.762, 23.492], [5.977, 8.748, 19.784], [3.332, 3.552, 18.741], [0.481, 5.095, 19.866], [0.652, 1.809, 19.747], [2.284, 4.594, 15.427], [4.413, 3.515, 22.394], [6.104, 1.816, 19.831], [2.976, 7.013, 23.915], [5.827, 8.761, 21.907], [1.768, 0.041, 19.934], [9.664, 0.014, 22.389], [7.079, 5.263, 23.492], [3.299, 8.764, 22.1], [0.536, 3.515, 23.86], [4.414, 7.015, 22.391], [5.786, 0.015, 23.863], [0.535, 0.014, 23.862], [9.547, 5.39, 18.35], [3.899, 4.301, 12.734], [3.338, 3.718, 16.729], [9.664, 7.014, 22.388], [8.396, 3.518, 12.274], [4.792, 8.07, 15.059], [6.724, 3.226, 12.352], [8.489, 0.212, 17.319], [2.234, 8.431, 18.687], [5.305, 2.095, 15.594], [3.243, 7.423, 14.721], [5.043, 9.27, 16.327], [4.762, 1.798, 18.385], [6.841, 6.477, 14.38], [7.846, 3.081, 16.246], [4.703, 3.55, 20.312], [2.707, 6.675, 16.285], [5.072, 8.442, 17.974], [8.21, 6.859, 16.553], [5.65, 3.87, 13.653], [0.081, 7.447, 15.773], [8.649, 6.968, 18.271]]}, "structure_after_r2SCAN": {"cell_angstrom": [10.5, 10.5, 29.0], "elements": "O O O O Si O O Si O O O Si O O Si O O Si O O O O O O O O O O Si O Si O Si O O Si O Si O O O O Si O Si O O Si O O Si Si Si O O Si O O O O O Si Si O Si Si O Si Si Si O O O O O O O O O O O Hf Hf O Hf Hf O O O O O O O O O O O O O Hf O Hf O Hf O O O Hf O O O O Hf O O O O O Hf O Hf O Hf Hf Hf Hf Hf Hf Hf Hf O O O Hf Hf O O Hf O O O Hf O Hf O O Al Ra O Ra Al Al O Ra O O O O O O Ra Al", "tags": "101111010100111100110011010010011000100010010101010101110000000101001001112111112221212111222121222222121211122211112212112111112122122222221112111111111111111111", "positions_angstrom": [[1.702, 2.151, 9.446], [8.316, 8.392, 5.261], [3.31, 3.219, 11.192], [0.436, 10.024, 12.381], [10.255, 0.486, 11.237], [-0.016, 4.724, 11.904], [6.318, 6.711, 5.082], [3.244, 2.23, 9.951], [1.421, 1.264, 5.336], [6.542, 0.971, 9.812], [6.534, 1.057, 5.761], [5.37, 5.598, 5.774], [2.45, 8.419, 11.46], [4.513, 5.105, 9.272], [7.226, 8.086, 10.985], [-0.017, 2.058, 11.57], [9.181, 1.003, 5.402], [1.27, 0.757, 8.633], [6.419, 9.442, 11.488], [8.646, 0.341, 11.282], [0.269, 9.429, 5.537], [5.67, 9.144, 5.569], [7.816, 7.37, 12.263], [3.34, 7.381, 9.104], [2.613, 5.385, 7.377], [6.208, 7.028, 10.209], [7.86, 4.992, 7.938], [8.038, 2.604, 7.119], [5.372, 5.699, 10.493], [3.978, 0.631, 5.537], [2.709, 4.539, 5.993], [9.506, 6.176, 9.9], [2.862, 7.1, 10.635], [3.137, 3.019, 6.29], [5.168, 0.045, 7.834], [8.206, 8.943, 8.161], [0.533, 10.456, 9.863], [0.126, 0.5, 5.92], [1.202, 4.577, 5.401], [2.591, 0.856, 7.706], [3.844, 0.677, 10.22], [9.595, 8.329, 7.583], [6.825, 8.054, 5.844], [4.059, 6.248, 11.462], [2.78, 1.459, 6.205], [4.478, 2.488, 8.856], [8.992, 4.563, 5.599], [0.094, 6.131, 11.112], [10.44, 6.802, 5.608], [6.405, 1.502, 12.341], [10.389, 5.257, 6.081], [1.182, 8.594, 12.484], [3.793, 6.082, 8.218], [0.116, 7.401, 12.132], [9.306, 3.649, 9.783], [7.008, 0.443, 11.286], [3.939, 5.173, 5.105], [8.042, 10.459, 7.596], [7.034, 8.044, 7.472], [0.086, 0.824, 7.532], [4.993, 6.322, 7.175], [9.786, 8.22, 5.967], [7.77, 4.099, 6.589], [8.142, 8.695, 9.744], [9.235, 4.966, 8.808], [5.078, 0.979, 9.144], [6.305, 4.276, 5.93], [5.329, 0.082, 6.211], [9.608, 3.428, 11.396], [7.97, 1.132, 6.484], [10.423, 5.112, 7.716], [1.612, 6.098, 10.511], [9.67, 2.582, 17.939], [9.332, 3.439, 20.375], [5.241, 6.994, 23.864], [5.986, 10.256, 16.167], [1.689, 1.811, 18.265], [6.524, 3.446, 19.414], [4.037, 10.335, 20.207], [6.454, -0.006, 19.398], [8.004, 1.742, 22.102], [1.284, 8.739, 23.49], [3.87, -0.01, 22.391], [9.122, 8.395, 18.149], [9.117, 3.492, 22.391], [2.972, 6.912, 18.323], [5.282, 5.237, 21.908], [-0.08, 4.744, 15.674], [9.692, 6.991, 20.323], [1.321, 3.428, 20.107], [7.683, 6.988, 23.916], [2.431, -0.01, 23.915], [2.755, 5.24, 22.102], [6.036, 4.499, 11.257], [-0.01, 6.992, 23.862], [4.288, 5.222, 18.294], [5.241, 3.49, 23.866], [0.033, 8.738, 21.905], [2.432, 3.49, 23.918], [1.283, 5.24, 23.49], [7.682, -0.011, 23.914], [6.536, 8.739, 23.491], [3.124, 10.196, 16.631], [1.284, 1.738, 23.49], [2.977, 5.861, 13.936], [0.032, 5.24, 21.904], [9.272, 0.06, 20.173], [-0.101, 8.882, 19.751], [4.088, 7.052, 20.211], [2.754, 1.741, 22.102], [8.006, 8.739, 22.101], [8.003, 5.241, 22.1], [8.88, 4.088, 16.872], [1.699, 8.374, 14.002], [2.53, 3.341, 13.982], [1.652, 5.466, 18.758], [7.682, 3.491, 23.918], [5.282, 1.732, 21.908], [2.767, 0.144, 18.536], [0.031, 1.731, 21.906], [5.551, 5.152, 19.782], [6.687, 6.97, 19.315], [6.534, 1.738, 23.492], [5.475, 8.754, 19.776], [2.785, 3.524, 18.701], [-0.04, 5.05, 19.88], [0.087, 1.836, 19.684], [1.874, 4.647, 15.34], [3.869, 3.491, 22.394], [5.534, 1.773, 19.832], [2.432, 6.989, 23.916], [5.282, 8.738, 21.908], [1.189, 0.012, 19.818], [9.12, -0.009, 22.389], [6.534, 5.24, 23.492], [2.754, 8.74, 22.101], [-0.009, 3.492, 23.86], [3.869, 6.992, 22.391], [5.242, -0.009, 23.864], [-0.01, -0.01, 23.862], [9.009, 5.329, 18.513], [3.668, 4.313, 12.75], [2.807, 3.729, 16.691], [9.12, 6.99, 22.389], [8.311, 3.438, 12.323], [4.5, 8.032, 15.147], [6.604, 3.237, 12.355], [8.096, 0.458, 17.267], [1.607, 8.349, 18.638], [4.807, 2.056, 15.582], [2.962, 7.408, 14.774], [4.616, 9.273, 16.383], [4.198, 1.797, 18.378], [6.532, 6.418, 14.302], [7.428, 3.095, 16.17], [4.131, 3.539, 20.314], [2.288, 6.662, 16.27], [4.499, 8.461, 18.025], [7.96, 6.351, 16.538], [5.407, 3.84, 13.577], [-0.263, 7.603, 15.844], [8.152, 6.871, 18.252]]}, "run_times": ["melt and quench of 2 cells with the learned potential PET-MAD, 64 runs (162 atoms): 1,942 to 4,843 s each on 4 vCPUs (AMD EPYC, Intel Xeon).", "r²SCAN relaxation, 128 runs (162 atoms): 213 to 3,487 s each on 16 vCPUs (AMD EPYC, Intel Xeon).", "HSE06 single point, 4 runs (162 atoms): 489 to 642 s each on 16 vCPUs (AMD EPYC)."]}